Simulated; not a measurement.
{"material": "amorphous Bi₅₆Zr₂₇Zn₁₇ oxide", "family": "optical oxide films and glasses", "design": {"base": "Bi", "second": "Zn", "second_percent": 17, "third": "Zr", "third_percent": 27, "fourth": null, "fourth_percent": 0}, "nominal_atomic_percent": {"Bi": 21.96, "O": 60.78, "Zn": 6.67, "Zr": 10.59}, "method": "One cell of this glass, which learned potentials quenched from the melt and DFT then relaxed. One cell's values scatter about the glass's. Springs kept the hot anions from pairing. So fast a quench leaves more disorder than a real glass has, and the composition may really crystallise or unmix. VASP then calculated the cells in r²SCAN+rVV10 at one k-point, without spin. A cell counts as relaxed if no force is over 0.15 eV/Å. A learned potential proposes how the ions follow a strain or a field, and directions in which it slides are pinned. That can leave one cell's modulus a fifth too high. The moduli are Voigt's averages, an upper bound. Neighbours are counted within 1.32 times the cation's usual distance to its three nearest anions, and their means are over the cations. The mean bond length averages each kind of bond's median. The formation energy is from the elements' crystals and molecules, whose runs had their own cutoff and k-meshes, with no correction. The electrons' responses are plain r²SCAN's. ε∞ and the Born charges are from our DFT code, by perturbation theory on a 3×3×3 mesh, and the ions' part of κ from its r²SCAN+rVV10 forces at one k-point. For the charges and the ions' part, our DFT code first relaxed each cell's atoms and volume again, in r²SCAN+rVV10. ε∞, the other values and any relaxed structure shown are of the cells as VASP had relaxed them. The spectrum is VASP's, of independent electrons on a 2×2×2 mesh, with the empty bands raised by HSE06's shift. Tauc's line is fitted where α is 30,000 to 200,000 per cm, and no gap is given where it ends well below the cells' lowest transitions. The index is at 633 nm, from our DFT code's ε∞, with that spectrum's dispersion.", "check_against_measurements": {"summary": "Against measurements on dense films and bulk glasses of oxides and oxynitrides, this method's mean error, and its root-mean-square error in a change, were: density 1% low and 5% (45 cases); Young's modulus 18% low and 21% (29 cases); index 1% high and 3% (34 cases); dielectric constant κ 3% low and 37% (76 cases); Tauc gap 13% low and 23% (31 cases, and 1 with no value). Over amorphous materials of all sorts, they were 1% high and 2% for 50 bond lengths, and 1% high and 13% for 53 coordination numbers. No formation energy or thermal conductivity was compared. Those cases had ε∞, the Born charges and the forces from VASP, so the index and κ with our DFT code's haven't been compared with measurements.", "properties": {"density": {"bar": "met", "least_change_taken_as_resolved": "12%"}, "Young's modulus": {"bar": "missed, with an error in a change of 21% (23% among films), against a bar of 11% and 64% for predicting no change", "least_change_taken_as_resolved": "26%"}, "refractive index": {"bar": "missed, with an error in a change of 4.1% among films, against a bar of 3.5% and 19% for predicting no change", "least_change_taken_as_resolved": "7%"}, "dielectric constant κ": {"bar": "missed, with an error in a change of 37% (45% among films), against a bar of 15% and 90% for predicting no change", "least_change_taken_as_resolved": "57%"}, "Tauc gap": {"bar": "missed, with an error in a change of 23%, against a bar of 9% and 39% for predicting no change", "least_change_taken_as_resolved": "26%"}, "mean bond length": {"bar": "missed, with an error in a change of 2.7% among films, against a bar of 2% and 22% for predicting no change", "least_change_taken_as_resolved": "4%"}, "mean coordination number": {"bar": "missed, with an error in a change of 13% (15% among films), against a bar of 10% and 69% for predicting no change", "least_change_taken_as_resolved": "17%"}}}, "atoms_in_the_cell": {"Bi": 22, "O": 60, "Zn": 7, "Zr": 10}, "density_g_per_cm3": 7.181, "youngs_modulus_gpa": 66.006, "mean_coordination": 5.256, "mean_bond_length_angstrom": 2.187, "formation_energy_ev_per_atom": -2.012, "static_dielectric_constant": 25.568, "refractive_index": 2.271, "tauc_gap_ev": 3.337, "bulk_modulus_gpa": 50.565, "shear_modulus_gpa": 25.735, "electronic_dielectric_constant": 4.839, "hse06_gap_between_levels_at_gamma_ev": 3.471, "failures": [], "structure_from_the_learned_potential": {"cubic_cell_side_angstrom": 11.846, "positions_angstrom": {"Bi": [[8.043, 3.999, 10.052], [5.413, 0.667, 2.967], [10.992, 10.021, 9.655], [8.692, 6.67, 2.912], [4.7, 8.66, 5.824], [5.24, 5.678, 11.576], [10.17, 9.414, 6.081], [4.244, 8.068, 2.246], [7.712, 0.151, 11.443], [3.992, 2.114, 10.945], [10.78, 11.709, 2.712], [4.759, 9.525, 10.207], [8.199, 3.072, 2.466], [1.647, 9.273, 7.058], [0.141, 0.938, 6.551], [11.115, 6.199, 8.882], [1.212, 7.123, 4.061], [2.546, 3.148, 5.126], [10.578, 1.786, 11.547], [6.787, 5.783, 6.555], [10.725, 5.615, 0.477], [0.119, 3.411, 2.649]], "O": [[9.714, 7.585, 9.67], [7.11, 0.587, 6.62], [3.578, 3.888, 0.52], [0.394, 6.149, 10.695], [0.48, 0.291, 4.271], [9.023, 10.679, 7.683], [8.757, 7.964, 4.536], [5.021, 5.941, 1.873], [0.552, 11.473, 10.497], [7.068, 9.29, 9.397], [2.775, 0.415, 0.058], [7.234, 0.394, 9.204], [4.683, 1.799, 8.537], [7.803, 6.128, 11.484], [7.346, 6.066, 8.565], [9.509, 0.419, 0.909], [8.366, 2.219, 11.275], [6.111, 0.955, 1.013], [2.078, 0.684, 7.97], [0.423, 9.365, 5.157], [5.968, 3.874, 6.927], [8.316, 2.77, 8.304], [8.358, 4.765, 3.746], [4.918, 6.712, 6.767], [0.144, 1.394, 1.626], [3.037, 9.185, 11.646], [1.698, 4.923, 3.975], [9.338, 10.708, 4.705], [11.193, 1.6, 8.529], [3.089, 6.409, 11.465], [4.25, 1.735, 5.688], [0.765, 4.548, 0.891], [4.088, 4.22, 9.894], [2.895, 11.021, 5.714], [10.099, 3.59, 1.249], [3.327, 8.52, 9.043], [10.752, 6.281, 2.663], [1.963, 2.668, 10.379], [2.942, 4.242, 6.842], [9.702, 0.089, 10.149], [2.272, 2.819, 2.619], [9.479, 1.654, 3.496], [11.664, 10.764, 7.369], [2.824, 8.815, 3.791], [2.093, 5.912, 9.034], [6.975, 2.152, 4.184], [3.284, 11.641, 2.809], [6.941, 11.191, 3.752], [9.812, 1.097, 6.278], [5.626, 8.197, 3.961], [0.883, 10.468, 2.026], [0.493, 8.988, 11.191], [4.9, 10.727, 7.934], [2.646, 6.676, 2.459], [2.097, 7.297, 6.092], [5.673, 7.711, 10.901], [4.281, 3.985, 4.063], [6.731, 9.278, 6.265], [0.473, 8.204, 8.634], [10.062, 4.538, 10.143]], "Zn": [[4.257, 3.672, 8.067], [7.384, 9.363, 4.358], [6.531, 1.977, 7.959], [2.203, 1.131, 1.771], [1.031, 1.231, 9.509], [2.969, 6.102, 7.323], [5.621, 3.054, 5.178]], "Zr": [[1.613, 10.558, 0.176], [1.931, 10.695, 3.949], [9.242, 0.929, 8.287], [3.296, 4.711, 2.416], [1.934, 7.749, 10.322], [2.159, 4.71, 10.749], [7.712, 7.409, 9.989], [6.987, 10.596, 7.85], [3.825, 0.411, 7.155], [8.275, 0.647, 4.951]]}}, "structure_relaxed_by_dft": {"cubic_cell_side_angstrom": 11.701, "positions_angstrom": {"Bi": [[7.964, 4.036, 9.824], [5.298, 0.444, 3.031], [10.9, 9.814, 9.718], [8.517, 6.298, 3.02], [4.602, 8.532, 5.731], [5.176, 5.583, 11.377], [10.102, 9.291, 6.18], [4.238, 7.977, 2.189], [7.619, 0.225, 11.324], [4.07, 2.13, 10.687], [10.597, 11.401, 2.676], [4.673, 9.499, 10.186], [8.002, 2.73, 2.261], [1.715, 9.329, 7.063], [0.102, 1.011, 6.419], [11.207, 6.184, 8.671], [1.142, 7.188, 4.012], [2.499, 3.072, 4.991], [10.548, 1.83, 11.462], [6.768, 5.827, 6.373], [10.422, 5.612, 0.309], [11.625, 3.785, 2.793]], "O": [[9.692, 7.521, 9.574], [6.701, 0.478, 6.438], [3.51, 3.839, 0.459], [0.383, 6.141, 10.634], [0.423, 0.319, 4.145], [8.912, 10.593, 7.633], [8.657, 7.61, 4.65], [4.921, 5.87, 1.835], [0.851, 11.125, 10.244], [7.058, 9.324, 9.464], [2.873, 0.518, 11.579], [7.208, 0.479, 9.062], [4.677, 1.851, 8.348], [7.885, 6.069, 11.342], [7.326, 6.099, 8.424], [9.216, 0.757, 1.087], [8.219, 2.28, 11.057], [6.167, 1.139, 1.238], [2.121, 0.73, 7.639], [0.467, 9.325, 5.162], [5.987, 3.858, 6.733], [8.333, 2.781, 8.109], [7.886, 4.473, 3.821], [4.815, 6.587, 6.682], [0.264, 0.663, 1.175], [2.975, 9.119, 11.666], [1.541, 4.937, 3.919], [9.218, 10.461, 4.71], [11.143, 1.578, 8.505], [3.077, 6.335, 11.314], [4.254, 1.762, 5.413], [0.743, 4.542, 0.89], [4.052, 4.32, 9.698], [3.054, 10.92, 5.472], [9.931, 3.59, 1.195], [3.256, 8.446, 9.033], [10.617, 5.771, 2.917], [2.002, 2.672, 10.111], [2.858, 4.188, 6.727], [9.645, 0.096, 10.245], [2.153, 2.835, 2.597], [9.303, 1.567, 3.563], [11.525, 10.704, 7.274], [2.912, 8.679, 3.852], [1.88, 5.852, 8.885], [6.692, 1.89, 3.983], [2.849, 11.26, 2.269], [6.929, 10.885, 3.655], [9.577, 1.075, 6.273], [5.636, 7.966, 3.945], [0.644, 9.843, 2.231], [0.41, 8.885, 11.33], [4.792, 10.569, 7.944], [2.515, 6.694, 2.335], [1.99, 7.302, 6.099], [5.643, 7.641, 10.793], [4.16, 4.065, 3.952], [6.695, 9.066, 6.294], [0.506, 8.234, 8.628], [10.046, 4.522, 10.054]], "Zn": [[4.28, 3.745, 7.879], [7.375, 9.088, 4.376], [6.542, 2.034, 7.713], [2.202, 1.347, 1.525], [1.203, 1.085, 9.353], [2.891, 6.034, 7.229], [5.616, 3.19, 4.923]], "Zr": [[1.567, 10.545, 0.471], [1.839, 10.518, 3.839], [9.218, 0.925, 8.313], [3.141, 4.72, 2.307], [1.889, 7.753, 10.38], [2.063, 4.643, 10.646], [7.687, 7.403, 9.876], [6.874, 10.461, 7.795], [3.936, 0.448, 6.938], [8.12, 0.539, 4.915]]}}, "run_times": ["r²SCAN response to a field in our DFT code, 8 runs (99 to 102 atoms): 33 to 42 s each on one H100.", "r²SCAN+rVV10 relaxation in our DFT code, 4 runs (99 to 102 atoms): 115 to 326 s each on 8 vCPUs (AMD EPYC, Intel Xeon).", "r²SCAN+rVV10 force constants in our DFT code, along moves proposed by the learned potential PET-MAD-S 1.6, 4 runs (99 to 102 atoms): 174 to 239 s each on 8 vCPUs (AMD EPYC, Intel Xeon)."]}